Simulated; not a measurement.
{"formula": "Sc2AuS", "space_group": "Cmcm", "property": "relaxed structure and formation energy", "method": {"name": "r²SCAN", "program": "our DFT code", "known_error": "On compounds other than oxides and halides in our tests, it missed measured formation enthalpies by 0.06 eV per atom and volumes by 1.6% on average. Its competing phases and elements may have used any of our builds. Put on one zero, their energies agreed within 0.13 meV per atom in nine of ten, but about one magnetic run in fifty ended in another state."}, "notes": ["A learned potential took the relaxation's first steps, and DFT finished it. No distortion of lower symmetry was looked for, except any that an order of spins or orbitals brings, so the crystal may be unstable against one.", "The values with spin–orbit coupling rest on a further run, with no atom moved. All the others leave it out. In our tests on six compounds, our DFT code and VASP differed by 0.01 eV per atom on average in the coupling's effect on the formation energy.", "The hull is built from a list of measured and predicted phases of these elements, in the same method. Most of those were relaxed by a learned potential and then loosely by DFT, which in a few left the potential's cell as it was.", "In our tests the cohesive energies of 22 transition metals missed by 0.4 eV per atom on average, and a compound carries its elements' errors in proportion.", "The states at the Fermi level are averaged over about 0.1 eV.", "A label such as Sc1 counts that element's sites, in the structure's order.", "The formation energy is relative to hcp Sc (ferromagnetic in r²SCAN, unlike the real metal; the moments lower that metal by about 40 meV per Sc atom), fcc Au and orthorhombic S₈.", "Our list of phases has no other structure of this formula, so none was compared."], "structure": {"cell": {"a": 3.681, "b": 21.236, "c": 3.926}, "sites": [["Sc", "4c", 0, 0.072, 0.25], ["Sc", "4c", 0, 0.3143, 0.25], ["Au", "4c", 0, 0.4518, 0.25], ["S", "4c", 0, 0.1928, 0.25]], "relaxed_in": "r²SCAN", "before_relaxation": {"source": "a calculated one from the Alexandria database", "space_group": "Cmcm", "cell": {"a": 3.698, "b": 21.328, "c": 3.943}, "sites": [["Sc", "4c", 0, 0.0729, 0.25], ["Sc", "4c", 0, 0.3135, 0.25], ["Au", "4c", 0, 0.4517, 0.25], ["S", "4c", 0, 0.1929, 0.25]]}}, "values": {"formation_energy_eV_per_atom": -1.467, "energy_above_hull_meV_per_atom": 24, "cohesive_energy_eV_per_atom": 5.08, "band_gap_eV": 0.0, "states_at_fermi_level_per_eV_per_atom": 0.5, "unenhanced_sommerfeld_coefficient_mJ_per_K2_per_mol_of_atoms": 1.19, "density_g_per_cm3": 6.9, "volume_Å3_per_atom": 19.18, "magnetic_order": "none", "formation_energy_with_spin_orbit_eV_per_atom": -1.492, "band_gap_with_spin_orbit_eV": 0.0, "states_at_fermi_level_with_spin_orbit_per_eV_per_atom": 0.52, "dimensions_of_bonding": 3, "is_polar": false, "nearest_neighbours_Å": {"Sc–S": 2.57, "Sc–Au": 2.74}, "neighbours": {"Sc1": "1 S at 2.57 Å, 6 Au (4 at 2.74 and 2 at 3.15 Å) and 8 Sc (4 at 3.62, 2 at 3.63 and 2 at 3.68 Å)", "Sc2": "5 S (1 at 2.58 and 4 at 2.69 Å), 1 Au at 2.92 Å and 6 Sc (4 at 3.62 and 2 at 3.68 Å)", "Au": "7 Sc (4 at 2.74, 1 at 2.92 and 2 at 3.15 Å) and 2 Au at 2.84 Å", "S": "6 Sc (1 at 2.57, 1 at 2.58 and 4 at 2.69 Å) [SSc₆ octahedron, angles 86 to 94°]"}, "lowest_mixture_of_other_formulas": [{"formula": "ScS", "space_group": "P6_3/mmc", "share_of_atoms": 0.5, "formation_energy_eV_per_atom": -2.123, "structure_is_by_analogy": true}, {"formula": "ScAu", "space_group": "Cmcm", "share_of_atoms": 0.5, "formation_energy_eV_per_atom": -0.86, "structure_is_by_analogy": true}], "energy_above_that_mixture_meV_per_atom": 24}, "notes_on_the_results": {"notes": ["Through its 1 S, Sc1 shares corners with 5 Sc (Sc–S–Sc 87 to 180°). Through its 5 S, Sc2 shares edges with 8 Sc, and corners with 9 Sc (Sc–S–Sc 87 to 180°). That count leaves out Au.", "The ScAu in the mixture lies 5 meV per atom below a measured form, which is in space group Pm-3m (COD 1510291).", "No lower state came from starting with parallel spins."]}, "run_times": {"relaxation_and_ground_state": ["The learned potential PET-MAD, first guess at the structure, which DFT may not use (8 atoms): 11 s on 4 vCPUs (Intel Xeon).", "Our DFT code, r²SCAN single point, 5 runs (8 atoms): from 10 s (80 k-points, spin-polarised) to 22 s (640 k-points) on 4 vCPUs (AMD EPYC), summing to 72 s.", "Our DFT code, r²SCAN relaxation, 2 runs (8 atoms): 9 s (240 k-points, 6 steps) and 11 s (640 k-points, 4 steps) on 16 vCPUs (AMD EPYC).", "Our DFT code, r²SCAN single point with band energies (8 atoms, 384 k-points, bands at 270 k-points): 10 s on 16 vCPUs (AMD EPYC).", "Our DFT code, r²SCAN single point with density of states (8 atoms, 160 k-points, 1,280-point k-mesh for the density of states): 8 s on 16 vCPUs (AMD EPYC).", "Our DFT code, r²SCAN+SOC single point with density of states (8 atoms, 160 k-points, 1,280-point k-mesh for the density of states): 19 s on 16 vCPUs (AMD EPYC).", "Together these used 21 vCPU-minutes."]}}